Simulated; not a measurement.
{"formula": "Sr4Fe2WMoO12", "space_group": "P-1", "property": "relaxed structure and formation energy", "method": {"name": "r²SCAN+U (U = 2.5 eV on Fe, 3 eV on W and 2.7 eV on Mo)", "program": "dft", "known_error": "On oxides and halides with a U in our tests, it missed measured formation enthalpies by 0.03 eV per atom and volumes by 1% on average. Its competing phases and elements may have used any of our builds. Put on one zero, their energies agreed within 0.13 meV per atom in nine of ten, but about one magnetic run in fifty ended in another state."}, "notes": ["DFT took every step of the relaxation. No distortion of lower symmetry was looked for, except any that an order of spins or orbitals brings, so the crystal may be unstable against one.", "The values with spin–orbit coupling rest on a further run, with no atom moved and the spins started along c. All the others leave it out.", "The hull is built from a list of measured and predicted phases of these elements, in the same method. Most of those were relaxed by a learned potential and then loosely by DFT, which in a few left the potential's cell as it was.", "The energies of the metals with a U, and of O₂, F₂ and Cl₂, each have a shift that is fitted to measured formation enthalpies.", "A label such as Sr1 counts that element's sites, in the structure's order.", "Our list of phases has no other structure of this formula, so none was compared.", "The formation energy isn't corrected for spin–orbit coupling.", "The gap in r²SCAN+U may be too narrow, but a U on Mo or W can also open a gap in a crystal that is really a metal.", "r²SCAN+U can choose the wrong magnetic order, or give one to a crystal that really has none."], "caution": "Some of these results are doubtful; see the notes after them.", "values": {"formation_energy_eV_per_atom": -2.615, "energy_above_hull_meV_per_atom": 1, "band_gap_eV": 0.32, "density_g_per_cm3": 6.23, "volume_Å3_per_atom": 12.44, "magnetic_order": "antiferromagnetic", "kind_of_order_is_decided_in_this_method": true, "net_moment_μB_per_formula_unit": 0.0, "band_gap_with_spin_orbit_eV": 0.32, "dimensions_of_bonding": 3, "is_polar": false, "nearest_neighbours_Å": {"W–O": 1.92, "Fe–O": 1.93, "Mo–O": 1.98, "Sr–O": 2.54}, "neighbours": {"Sr1 and Sr2": "12 O at 2.54 to 3.09 Å [SrO₁₂ cuboctahedron]", "Fe": "6 O at 1.93 to 2.15 Å [FeO₆ octahedron, uneven bonds, angles 86 to 95°]", "W": "6 O at 1.92 Å [WO₆ octahedron]", "Mo": "6 O (2 at 1.98, 2 at 1.99 and 2 at 2.05 Å) [MoO₆ octahedron]", "O1, O4 and O6": "1 Fe at 1.93 to 1.96 Å, 1 Mo at 1.98 to 2.05 Å (Fe–O–Mo 163 to 167°) and 4 Sr at 2.54 to 3.09 Å", "O2": "1 W at 1.92 Å, 1 Fe at 2.09 Å (W–O–Fe 163°) and 4 Sr (1 at 2.55 and 3 at 2.86 to 3.09 Å)", "O3 and O5": "1 W at 1.92 Å, 1 Fe at 2.09 to 2.15 Å (W–O–Fe 166 to 169°) and 4 Sr at 2.64 to 3.03 Å"}, "shortest_distances_of_other_pairs_Å": {"Sr–Fe": 3.3, "Sr–Mo": 3.35, "Sr–W": 3.44, "Sr–Sr": 3.85, "Fe–Mo": 3.9, "Fe–W": 3.97}, "lowest_mixture_of_other_formulas": [{"formula": "Sr10Fe5WMo4O30", "space_group": "P-1", "share_of_atoms": 0.625, "formation_energy_eV_per_atom": -2.58, "structure_is_from": "the Materials Project"}, {"formula": "Sr2FeWO6", "space_group": "P2_1/c", "share_of_atoms": 0.375, "formation_energy_eV_per_atom": -2.675}], "energy_above_that_mixture_meV_per_atom": 1}, "structure": {"cell": {"a": 5.577, "b": 5.627, "c": 9.659, "alpha": 89.69, "beta": 73.44, "gamma": 60.22}, "sites": [["Sr", "2i", 0.2462, 0.3732, 0.1329], ["Sr", "2i", 0.2526, 0.8708, 0.6183], ["Fe", "2i", 0.494, 0.7553, 0.2572], ["W", "1a", 0, 0, 0], ["Mo", "1g", 0, 0.5, 0.5], ["O", "2i", 0.2436, 0.326, 0.628], ["O", "2i", 0.2444, 0.8263, 0.119], ["O", "2i", 0.2129, 0.655, 0.8678], ["O", "2i", 0.22, 0.1288, 0.361], ["O", "2i", 0.2678, 0.1097, 0.8936], ["O", "2i", 0.2885, 0.5931, 0.3829]], "relaxed_in": "r²SCAN+U (U = 2.5 eV on Fe, 3 eV on W and 2.7 eV on Mo)", "before_relaxation": {"source": "a calculated one from the Materials Project", "space_group": "P-1", "cell": {"a": 5.636, "b": 5.683, "c": 9.835, "alpha": 89.22, "beta": 73.42, "gamma": 60.49}, "sites": [["Sr", "2i", 0.2458, 0.3748, 0.1375], ["Sr", "2i", 0.2545, 0.8735, 0.6149], ["Fe", "2i", 0.4994, 0.7517, 0.2536], ["W", "1a", 0, 0, 0], ["Mo", "1g", 0, 0.5, 0.5], ["O", "2i", 0.2123, 0.36, 0.6465], ["O", "2i", 0.2121, 0.8579, 0.1361], ["O", "2i", 0.2411, 0.6406, 0.8807], ["O", "2i", 0.2576, 0.1144, 0.3667], ["O", "2i", 0.2719, 0.1121, 0.9001], ["O", "2i", 0.2948, 0.5968, 0.3862]]}}, "notes_on_the_results": {"notes": ["Through its 12 O, Sr1 shares faces with 6 Sr, 4 Fe, 3 W and 1 Mo, and corners with 12 Sr. Through its 12 O, Sr2 shares faces with 6 Sr, 4 Fe, 1 W and 3 Mo, and corners with 12 Sr. Through its 6 O, Fe shares faces with 8 Sr, and corners with 3 W and 3 Mo. Through its 6 O, W shares faces with 8 Sr, and corners with 6 Fe. Through its 6 O, Mo shares faces with 8 Sr, and corners with 6 Fe.", "Started from a learned potential's guess instead, DFT relaxes the crystal into another form, which isn't clearly lower.", "The formation energy is relative to fcc Sr (ferromagnetic in r²SCAN, unlike the real metal; the moments lower that metal by about 8 meV per Sr atom), Fe's fitted energy, W's fitted energy, Mo's fitted energy and O₂'s fitted energy.", "Occupations of the d shells' natural orbitals, out of 1 for each spin, with U = 2.5 eV on Fe and 2.7 eV on Mo and 3 eV on W: Fe, majority 1.00 × 3, 0.99 × 2 and minority 0.23, 0.22, 0.16, 0.15, 0.10; W, 0.40, 0.39, 0.35 × 3 in both spins; Mo, majority 0.93, 0.91, 0.36, 0.33, 0.31 and minority 0.35, 0.34, 0.25, 0.21, 0.20.", "The electrons with a U may settle in several states, and this is the lowest that a search found in this cell.", "Whether the band gap is direct is left open, since the calculated cell, of 40 atoms, is nearly 4 copies of a smaller one, whose bands it folds together."]}, "run_times": {"relaxation_and_ground_state": ["The learned potential PET-OMat, first guess at the structure, which DFT may not use (20 atoms): 10 s on 4 vCPUs (Intel Xeon).", "r²SCAN+U single point, 74 runs: from 11 s (20 atoms, 90 k-points, light settings) to 1.8 min (40 atoms, 48 k-points, spin-polarised, light settings) on 16 vCPUs (AMD EPYC), summing to 54 min.", "r²SCAN+U search for the lowest filling of the orbitals, 3 runs (20 atoms, 12 k-points, spin-polarised, light settings): 2.3 to 7.6 min each on 4 vCPUs (AMD EPYC), summing to 13 min.", "r²SCAN+U search for the lowest filling of the orbitals, 2 runs (40 atoms, spin-polarised, light settings): 26 s (9 k-points) and 29 s (8 k-points) on 16 vCPUs (AMD EPYC).", "r²SCAN+U relaxation, 13 runs: from 16 s (20 atoms, 96 k-points, 3 steps) to 3.6 min (40 atoms, 84 k-points, spin-polarised, 5 steps) on 16 vCPUs (AMD EPYC), summing to 18 min.", "r²SCAN+U single point (20 atoms, 32 k-points, spin-polarised): 85 s on 16 vCPUs (AMD EPYC).", "r²SCAN+U single point with band energies, 3 runs (40 atoms, spin-polarised): from 45 s (30 k-points, bands at 13 k-points) to 3.1 min (84 k-points, bands at 163 k-points) on 16 vCPUs (AMD EPYC), summing to 5.8 min.", "r²SCAN+U+SOC single point with band energies (40 atoms, 30 k-points, bands at 13 k-points): 15 min on 16 vCPUs (AMD EPYC).", "Together these used 26 vCPU-hours."]}}